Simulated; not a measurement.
{"film": "amorphous In–Ga–Zn oxide (In:Ga:Zn = 1:1:4)", "defect": "an oxygen vacancy", "method": "Plane-wave PAW DFT in VASP 6.6.1, with the potentials In_d, Ga_d_GW, Zn, O and H, at 450 eV, in a periodic amorphous cell of about 72 metal atoms, made self-consistent at the one k-point (¼, ¼, ¼). Each run begins with a rough one in PBEsol, which in a charged cell gives a BRMIX warning, as it starts from neutral atoms. Every run is a single point at a structure that r²SCAN relaxed in our DFT code, in a cell that a learned potential had quenched. A defect's structure is a minimum from a search about one site. It needn't be the lowest there, nor its charge the stable one. The cell has one defect for about 100 O, and a uniform background cancels any charge. Its O are matched to the perfect film's by the least movement, which also names any vacant site, and a distance from the defect is from the nearest of that site and its H. The O K edge is the absorption of X-rays by one O's 1s electron, in the dipole approximation, as the mean of three polarisations. The cell is made self-consistent, without spin, with a whole 1s electron or half of one taken from that O and from the cell, in the meta-GGA r²SCAN or LAK. With that density held, the empty levels are found at four special k-points. A line's energy is its level, plus the cost in total energy of the whole hole in the same functional, plus one constant for each method, which puts crystalline ZnO's highest peak at 537.6 eV, the median of seven published spectra, which span 1.1 eV. Lines are Gaussians, 1 eV wide at half height, and there are no vibrations or excitations of a second electron. Everything is for 528 to 548 eV. The edge is where the cross-section first reaches 0.25 Mb, the mean energy is weighted by it, and a peak is a maximum that stands out by 3% of the highest. An initial-state shift is the depth of r²SCAN's 1s level with no hole, less the mean in the perfect cell. For that, the levels of the half of the atoms that lie furthest from the defect are aligned with the perfect cell's. The O is the hydroxyl's, or at a vacancy the one within 4 Å whose level the vacancy changes most, up or down. It's compared with the O at the same site of the perfect film. A film's spectrum would be the mean over all its O. In, Ga and Zn count as bonded to O within 2.65, 2.35 and 2.5 Å, and to H within 2.45, 2.2 and 2.25, and H to O within 1.3.", "film's_making": "The film is modelled by 6 cubic, periodic and stoichiometric cells of 156 atoms, with no surface and no hydrogen of their own. A learned potential cooled each from a melt, at 10 K/ps from 1,900 to 700 K, at no pressure. 2 more of this film's cells were dropped for beginning to crystallise. r²SCAN relaxed the cells to zero pressure, though a cube keeps a shear stress of about 1 GPa, and aged them: it put a vacancy (neutral, and +2) or a proton at each O, or a hydride beside each metal atom, relaxed, undid that and relaxed again, and kept any form that was over 0.04 eV lower with no O–O or metal–metal bond. A wider search can still find lower ones. A sputtered or ALD film isn't made so, and its structure may differ.", "known_errors": "At three sites in r²SCAN with a whole hole, a 3×3×3 mesh in place of the four k-points changed the cross-section by 1% on average, and moved the edge and peaks by at most 0.1 eV, though a faint peak can come or go. No larger cell was tried, and no second code has repeated a spectrum.", "lab_check": "Six measured peaks of crystalline β-Ga₂O₃, In₂O₃ and Mg(OH)₂ were compared with our nearest ones. On the scale that we had fixed beforehand, from the highest peaks of ZnO and MgO, r²SCAN's with a whole hole were 1.0 eV off on average, or 30% of the peaks' spacing, which misses our bar of 15%. That matched different peaks of MgO, so after seeing the spectra we set the scale here on ZnO alone. On it the miss is 0.5 eV (15%) with a whole hole in either functional, which is no fresh test. Half a hole does as well on the oxides, but gives no separate first peak in the hydroxide. The heights weren't checked, and we found no measured spectrum of a film like these or of a defect.", "series": "O K edges: oxygen vacancies in amorphous In–Ga–Zn oxide (In:Ga:Zn = 1:1:4)", "cell": {"name": "cell 6, site 102", "atoms_with_no_defect": "In12 Ga12 Zn48 O84", "side_Å": 12.51, "film's_density_g/cm³": 5.7}, "charge": "0", "metals_about_the_vacant_site_in_the_perfect_film": "Zn4", "atoms_within_4_Å_of_the_defect_or_described_below,_by_their_numbers_in_this_cell,_xyz_in_Å": "the vacant site: 0.00 0.00 0.00; Zn 39: 0.02 1.62 0.11; Zn 60: -1.01 -0.60 1.17; Zn 71: 1.55 -0.88 -0.22; Zn 69: -0.77 -0.13 -1.64; O 146: -1.45 -1.90 -1.87; O 92: 3.05 0.35 -0.33; O 147: -2.77 0.37 1.38; O 113: 1.31 2.69 1.06; O 119: -2.62 0.76 -1.64; O 149: -1.76 -2.40 1.18; O 80: 0.36 2.79 -1.56; O 78: 2.11 -2.13 1.22; O 87: -0.29 -1.14 3.02; O 150: -1.71 2.76 0.30; O 129: 0.21 0.23 -3.32; O 74: 2.05 -1.94 -1.80; Ga 15: -3.10 1.56 -0.01; O 134: -0.40 1.86 3.16; Zn 67: 1.70 -1.45 2.97; Zn 48: -1.66 -3.32 -0.48; Zn 43: 0.22 -2.96 -2.38; Ga 21: 1.62 2.13 2.76; Zn 54: 1.21 1.97 -3.16", "O": "atom 80", "is": "the most changed O within 4 Å", "neighbours_(and_how_many_O_each_metal_has)": "Zn at 1.99 Å (4 O), Zn at 2.07 Å (3 O), In at 2.11 Å (5 O), In at 2.22 Å (6 O)", "from_the_defect_Å": 3.22, "in_the_perfect_film": "Zn at 2.00 Å (4 O), Zn at 2.09 Å (4 O), In at 2.11 Å (5 O), In at 2.20 Å (6 O)", "moved_from_there_Å": 0.1, "initial-state_shift_in_r²SCAN_eV": 0.35, "of_which_the_change_from_the_perfect_film_eV": 0.08, "absorption_in_the_perfect_film": {"cross-section_in_Mb_at_every_0.5_eV_from_528_eV": {"r²SCAN, whole hole": "0.00 0.00 0.00 0.00 0.00 0.01 0.05 0.13 0.34 0.71 0.97 0.96 0.82 0.76 0.81 0.86 0.87 0.81 0.67 0.58 0.57 0.60 0.60 0.59 0.62 0.66 0.61 0.49 0.42 0.45 0.46 0.40 0.32 0.26 0.25 0.28 0.31 0.31 0.32 0.36 0.42", "r²SCAN, half a hole": "0.00 0.00 0.00 0.00 0.01 0.03 0.09 0.21 0.43 0.69 0.90 0.92 0.86 0.85 0.93 1.02 1.02 0.88 0.74 0.71 0.76 0.76 0.72 0.73 0.80 0.83 0.73 0.61 0.59 0.61 0.57 0.46 0.35 0.31 0.33 0.35 0.35 0.33 0.35 0.43 0.49", "LAK, whole hole": "0.00 0.00 0.00 0.00 0.00 0.02 0.06 0.14 0.36 0.72 0.96 0.95 0.83 0.78 0.81 0.83 0.84 0.78 0.63 0.55 0.53 0.57 0.57 0.56 0.59 0.63 0.59 0.49 0.42 0.43 0.44 0.39 0.32 0.26 0.25 0.28 0.30 0.31 0.32 0.35 0.42"}, "peaks_in_eV_(and_Mb)": {"r²SCAN, whole hole": "533.2 (1.00), 535.9 (0.87), 540.5 (0.66), 542.8 (0.46)", "r²SCAN, half a hole": "533.3 (0.93), 535.7 (1.04), 538.2 (0.77), 540.3 (0.83)", "LAK, whole hole": "533.2 (0.98), 535.9 (0.84), 540.5 (0.63)"}, "edge_eV": {"r²SCAN, whole hole": 531.84, "r²SCAN, half a hole": 531.6, "LAK, whole hole": 531.81}, "mean_energy_eV": {"r²SCAN, whole hole": 538.36, "r²SCAN, half a hole": 538.54, "LAK, whole hole": 538.33}}, "absorption_with_the_defect": {"cross-section_in_Mb_at_every_0.5_eV_from_528_eV": {"r²SCAN, whole hole": "0.00 0.00 0.00 0.00 0.00 0.02 0.07 0.17 0.40 0.79 1.00 0.93 0.79 0.72 0.72 0.73 0.69 0.65 0.58 0.52 0.57 0.64 0.65 0.64 0.68 0.70 0.64 0.53 0.46 0.48 0.50 0.43 0.36 0.30 0.29 0.30 0.31 0.33 0.34 0.36 0.41", "r²SCAN, half a hole": "0.00 0.00 0.00 0.00 0.01 0.06 0.12 0.27 0.55 0.83 0.95 0.93 0.84 0.80 0.84 0.88 0.88 0.78 0.61 0.59 0.69 0.73 0.74 0.78 0.84 0.84 0.75 0.65 0.64 0.66 0.61 0.52 0.41 0.36 0.36 0.36 0.37 0.36 0.36 0.43 0.48", "LAK, whole hole": "0.00 0.00 0.00 0.00 0.00 0.02 0.08 0.18 0.44 0.81 0.97 0.90 0.79 0.72 0.71 0.71 0.65 0.61 0.55 0.51 0.56 0.61 0.61 0.61 0.64 0.67 0.62 0.52 0.46 0.47 0.48 0.42 0.35 0.29 0.29 0.30 0.31 0.32 0.34 0.36 0.41"}, "peaks_in_eV_(and_Mb)": {"r²SCAN, whole hole": "533.1 (1.00), 540.4 (0.70), 542.8 (0.50)", "r²SCAN, half a hole": "533.1 (0.95), 535.8 (0.88), 540.2 (0.86), 542.4 (0.66)", "LAK, whole hole": "533.0 (0.97), 540.4 (0.67)"}, "edge_eV": {"r²SCAN, whole hole": 531.73, "r²SCAN, half a hole": 531.46, "LAK, whole hole": 531.69}, "mean_energy_eV": {"r²SCAN, whole hole": 538.51, "r²SCAN, half a hole": 538.62, "LAK, whole hole": 538.48}}, "change_from_the_perfect_film_eV": {"edge": {"r²SCAN, whole hole": -0.11, "r²SCAN, half a hole": -0.14, "LAK, whole hole": -0.12}, "mean energy": {"r²SCAN, whole hole": 0.15, "r²SCAN, half a hole": 0.07, "LAK, whole hole": 0.15}}, "run_times": ["r²SCAN ground state, with core levels and field gradients, in VASP, 2 runs (155 to 156 atoms): 563 to 728 s each on 16 vCPUs (Intel Xeon).", "r²SCAN single point with a core hole, and its absorption at that density, in VASP, 2 runs (155 to 156 atoms): 1,620 to 2,571 s each on 16 vCPUs (AMD EPYC, Intel Xeon).", "r²SCAN single point with half a core hole, and its absorption at that density, in VASP, 2 runs (155 to 156 atoms): 1,399 to 1,615 s each on 16 vCPUs (Intel Xeon).", "LAK single point with a core hole, and its absorption at that density, in VASP, 2 runs (155 to 156 atoms): 1,521 to 2,397 s each on 16 vCPUs (AMD EPYC, Intel Xeon).", "LAK ground state, with core levels and field gradients, in VASP, 2 runs (155 to 156 atoms): 534 to 824 s each on 16 vCPUs (AMD EPYC, Intel Xeon)."]}